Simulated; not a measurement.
{"step": "Al(CH3)3* → Al(CH3)2* + CH3*", "covered_by": "Cl*, 6 in the cell, or 5.6 a nm²", "face": "RuAl(100)", "about": "Part of a network of reactions for the thermal atomic layer deposition of RuAl on itself. The slab was cut from the crystal at rev-vdW-DF2's lattice (a = 2.993 Å), and is 8.8 Å thick, with its lowest 57% of atoms held and Al outermost. In rev-vdW-DF2 it had the lowest surface energy of 8 endings of 5 low-index faces that aren't polar, each in its smallest cell, at chemical potentials midway between those of the film's equilibria with its two neighbouring solids. In rev-vdW-DF2's tests of this slab with Cl, CO and an adatom, a finer k-mesh than the energies' moved an energy of adsorption by up to 0.02 eV (0.9%), a wider cell (where the site was the same) by 0.02 eV (0.9%), and more held layers by 0.02 eV (1.2%), where the percentages are of those energies' mean size.", "method": "Plane-wave PAW DFT in our DFT code. rev-vdW-DF2 made the structures and vibrations, from starts that learned potentials proposed, and r²SCAN+rVV10, optB88-vdW and RPBE are single points on those structures. optB88-vdW is close kin to rev-vdW-DF2, so their agreement shows little. RPBE has no dispersion, so it binds large fragments too weakly, to the slab and to each other. A star marks what is adsorbed. Energies are electronic, with no zero-point energy unless they say so. PET-MAD ran with D3 dispersion. The slab is Al48Ru36, with its lowest 48 atoms held, in a cell of 1.07 nm² by 27.5 Å, with a dipole correction. Its k-mesh is 2×2 shifted for structures and 3×3 for energies, which are extrapolated from a Gaussian smearing of 0.2 eV. Each energy had a search for lower electronic states. rev-vdW-DF2's also tested for a magnet, and the other methods have spin only where it found one. In a bond or a structure the slab's atoms are marked (s) and the layer's (l), and z is from the slab's highest atom under the layer alone. Atoms count as bonded within 1.22 times the sum of their covalent radii plus 0.1 Å, and hollows of different stacking aren't told apart. Wavenumbers are with the slab held still, so by the reduced mass the stretch of a bond to one of its atoms is too low, by up to about half where that atom is much the lighter. The layer is held still too, so the stretch of a heavy atom's bond to one of its light atoms can be several times too low. The layer's copies are spectators, and whatever the equation names is added to them. Every structure has that same count, which stay whole on the slab but are arranged anew, and its energy is taken against the layer alone, as its own search arranged it, which needn't be the lowest way. What is added can squeeze the spectators into the rest of a small cell, which can cost more than on a wide face at this coverage. Only a metal atom that is added, bare or in a complex, may bond to spectators, and not if one of its ligands is their like. Any other bond to one counts as another species, and so as another step. Whether such a layer would form, or last at a process's temperature, isn't tested here. Each reactant and product is at its lowest found, in a cell of its own with the whole layer. But Al(CH3)3* was sought by landing the free molecule, so a lower form may lie behind a barrier. A path may pass through such a form, and the values still count from the given one.", "the_layer_alone_in_rev-vdW-DF2": {"copies_by_their_bonds": {"Cl to 1 Al": 3, "Cl to 2 Al": 3}}, "search": "The learned potential PET-MAD began 18 scans and 40 guesses with the bonds half made, tried tops in 96 further arrangements of the spectators, and refined the lowest. DFT tried 2 of its lowest paths, and a lower one may exist. Moves between sites, of the spectators too, are taken to be faster than the step.", "known_errors": ["Against 15 barriers of small molecules on Ru, Rh, Ir and NiAl, derived from measurements (three are those of functionals that match molecular beams, one of them RPBE), the mean absolute error was 0.41 eV (46% of the mean size) in rev-vdW-DF2, 0.50 (55%) in r²SCAN+rVV10, 0.35 (39%) in optB88-vdW and 0.16 (18%) in RPBE. On average rev-vdW-DF2 put the 7 from the gas 0.56 eV (77%) too low, the 5 splittings on the surface 0.29 eV (31%) too low and the 3 recombinations 0.28 eV (22%) too high. In rev-vdW-DF2, 29 differences between them of over 0.2 eV (0.87 on average) were 58% off, and 86% had the right sign. So rev-vdW-DF2 missed our pass mark (0.2 eV and 25%, with differences under 50% off and 85% right in sign). RPBE met it. Trends between faces are barely tested. No measured case had a halogen, a precursor or a large ligand, or was on Mo or a silicide.", "In all 26 whole reactions that were checked against tabulated enthalpies (of metal halides, carbonyls and RuO₄), all four methods put the way from the gaseous precursor to the film too far uphill, by a mean 1.6 to 1.9 eV a molecule (47% to 57% of the mean size). Their spread doesn't show this error, and how it's shared among the steps is unknown.", "That check is of clean faces. Among spectators only two values were checked, water's binding among O on Ru and CO's barrier to burning among O on Rh (with 0.44 of a layer, against the measured 0.5), and the mean absolute error was 0.18 eV (20% of the mean size) in rev-vdW-DF2, 0.33 (37%) in r²SCAN+rVV10, 0.18 (21%) in optB88-vdW and 0.27 (30%) in RPBE. These are too few for a pass.", "A lower arrangement may exist. A fragment that is no step's reactant has seldom had such a start.", "Of 161 random states and tops on covered faces, a search twice as long from another seed found one lower by over 0.1 eV for 29 (18%), by 1.12 eV at most, and only a higher one for 25. It found one for 1 of the 2 that had none.", "In 14 random cases with no spin in the narrower cells, VASP's r²SCAN+rVV10 gave the saddles' heights over their two ends within 0.008 eV of this program's on average (1.0% of their mean size), and 0.04 eV at worst."], "outcome": "The top is a saddle that was converged on DFT's forces, with a negative curvature along its mode. DFT relaxations from its two sides gave the structures before and after it. Those could stop at 0.05 eV/Å, so either may be a shelf and no true minimum.", "top_above_the_reactants_eV": {"covered": {"rev-vdW-DF2": 0.57, "r²SCAN+rVV10": 0.7, "optB88-vdW": 0.52, "RPBE": 0.49, "range": "0.21 eV, 37% of their mean size (0.18 eV without RPBE)"}, "clean": {"rev-vdW-DF2": 0.95, "r²SCAN+rVV10": 1.13, "optB88-vdW": 0.91, "RPBE": 0.85}}, "top_above_the_free_molecule_eV": {"covered": {"rev-vdW-DF2": -1.22, "r²SCAN+rVV10": -1.51, "optB88-vdW": -1.23, "RPBE": 0.42, "range": "1.93 eV, 176% of their mean size (0.29 eV without RPBE)", "signs": "differ, but only by RPBE's"}, "clean": {"rev-vdW-DF2": -0.54, "r²SCAN+rVV10": -0.58, "optB88-vdW": -0.56, "RPBE": 0.3}}, "top_above_the_products_eV": {"covered": {"rev-vdW-DF2": 0.71, "r²SCAN+rVV10": 0.72, "optB88-vdW": 0.73, "RPBE": 0.88, "range": "0.17 eV, 22% of their mean size (0.02 eV without RPBE)"}, "clean": {"rev-vdW-DF2": 0.51, "r²SCAN+rVV10": 0.49, "optB88-vdW": 0.54, "RPBE": 0.61}}, "reaction_energy_eV": {"covered": {"rev-vdW-DF2": -0.14, "r²SCAN+rVV10": -0.02, "optB88-vdW": -0.22, "RPBE": -0.39, "range": "0.37 eV, 192% of their mean size (0.20 eV without RPBE)", "signs": "too near zero to tell"}, "clean": {"rev-vdW-DF2": 0.43, "r²SCAN+rVV10": 0.63, "optB88-vdW": 0.37, "RPBE": 0.24}}, "rise_of_the_top_from_the_clean_face_eV": {"rev-vdW-DF2": -0.68, "r²SCAN+rVV10": -0.93, "optB88-vdW": -0.66, "RPBE": 0.12, "range": "1.05 eV, 176% of their mean size (0.27 eV without RPBE)", "signs": "differ, but only by RPBE's"}, "entrance": "PET-MAD pressed the molecule through the layer onto the slab and lifted it off in several ways, and DFT relaxed only the highest point of the lowest one or two, with the height of its centre held and springs that keep its bonds from stretching far, which can raise it. A point whose layer then moved by over 0.8 Å is passed over, so the easiest way in may be lower. It lay 2.6 Å from the slab, and at -0.73 eV against the free molecule in rev-vdW-DF2. So no clear barrier over the gas was seen, but the potential may hide one further in. In rev-vdW-DF2 it takes 0.6 eV/Å to hold it there, so it's on a steep slope, and the top lies elsewhere. The layer moved by up to 0.3 Å in that relaxation, so a point further in may lie higher.", "rates": {"about": "By transition-state theory, at kT/h over the highest in free energy of the top and the two sides, with no tunnelling, diffusion or count of equivalent paths. Where two fragments meet, a constant is per site, and is to be multiplied by both coverages. The adsorbate's atoms vibrate harmonically on a rigid slab, with imaginary modes and those under 50 cm⁻¹ raised to that, which understates the entropy of what is loosely bound. They leave out the layer's own vibrations and the entropy of its arrangements.", "°C": [200, 300, 400], "forward": {"rev-vdW-DF2_zero_point_change_to_the_top_eV": -0.07, "rev-vdW-DF2_prefactor_over_the_top_at_300_°C_per_s": "7.4e+13", "log10_rate_constant_per_s": {"rev-vdW-DF2": [8.5, 9.5, 10.2], "r²SCAN+rVV10": [7.1, 8.4, 9.3], "optB88-vdW": [9.1, 10.0, 10.6], "RPBE": [9.4, 10.2, 10.9], "range": [2.3, 1.8, 1.6], "range_without_RPBE": [2.0, 1.6, 1.3]}}, "backward": {"rev-vdW-DF2_zero_point_change_to_the_top_eV": -0.04, "rev-vdW-DF2_prefactor_over_the_top_at_300_°C_per_s": "4.8e+12", "log10_rate_constant_per_s": {"rev-vdW-DF2": [5.5, 6.8, 7.7], "r²SCAN+rVV10": [5.5, 6.7, 7.7], "optB88-vdW": [5.3, 6.6, 7.5], "RPBE": [3.7, 5.3, 6.5], "range": [1.8, 1.5, 1.2], "range_without_RPBE": [0.2, 0.2, 0.2]}}, "from_the_gas": {"about": "Of an ideal gas that is trapped at every collision, and then either leaves or takes this step, on 15 sites a nm². It assumes a free way to where the path begins, which may be a ready hole in the layer, so the real chance may be orders of magnitude lower.", "collisions_per_site_and_s_at_10_Pa": [9500.0, 8600.0, 8000.0], "log10_chance_per_collision_if_the_way_in_is_free": {"rev-vdW-DF2": [0.0, 0.0, 0.0], "r²SCAN+rVV10": [0.0, 0.0, 0.0], "optB88-vdW": [0.0, 0.0, 0.0], "RPBE": [-11.8, -10.8, -10.2], "range": [11.8, 10.8, 10.2], "range_without_RPBE": [0.0, 0.0, 0.0]}}}, "in_rev-vdW-DF2": {"apart": {"Al(CH3)3*": "Al to 4 Al and 1 Ru; C to 1 Al (×3); Al to a spectator's Cl", "Al(CH3)2*": "Al to 4 Al and 1 Ru; C to 1 Al; Al to a spectator's Cl", "CH3*": "C to 1 Al"}, "along_the_path": {"before": {"eV_against_the_top_on_the_structures_mesh": -0.55, "parting_Al1–C10_Å": 2.19, "bonded": "Al to 4 Al and 1 Ru; C to 1 Al (×3); Al to a spectator's Cl"}, "top": {"eV_against_the_top_on_the_structures_mesh": 0.0, "parting_Al1–C10_Å": 3.59, "bonded": "Al to 4 Al and 1 Ru; C to 1 Al; C to 2 Al; Al to a spectator's Cl"}, "after": {"eV_against_the_top_on_the_structures_mesh": -0.52, "parting_Al1–C10_Å": 4.66, "bonded": "Al to 4 Al and 1 Ru; C to 1 Al (×2); Al to a spectator's Cl"}}, "at_the_top": {"bonds_to_the_slab_Å": {"Al1–Al(s)": [2.65, 2.76, 2.91, 2.96], "Al1–Ru(s)": [2.67], "C6–Al(s)": [2.21], "C10–Al(s)": [2.12, 2.34]}, "own_bonds_Å": {"Al1–C2": 1.97, "Al1–C6": 2.09}, "bader_charge_e": -0.14, "bader_charges_e": {"Al1": 2.12, "C2": -0.76, "C6": -0.99, "C10": -0.88}, "work_function_eV": {"the_layer_alone": 5.76, "with_it": 5.29}, "wavenumbers_cm-1": "45i 91 146 157 170 195 200 208 223 246 276 298 376 400 463 498 608 612 628 649 677 1184 1209 1224 1329 1365 1376 1384 1389 1391 2851 2885 2886 2895 2914 2947 3010 3021 3049", "to_the_nearest_spectators_Å": ["Al1–Cl(l) 2.32", "H8–Cl(l) 2.49", "H11–Cl(l) 2.52"], "structure_Å": "Al1 0.00 0.00 1.52; C2 -1.07 1.19 2.68; H3 -0.78 2.24 2.52; H4 -2.17 1.14 2.61; H5 -0.79 0.97 3.72; C6 0.36 -1.95 2.18; H7 1.41 -2.04 2.49; H8 -0.04 -2.98 2.07; H9 -0.21 -1.63 3.08; C10 -3.12 -1.77 1.65; H11 -4.08 -1.99 2.17; H12 -2.33 -2.34 2.15; H13 -3.03 -0.70 1.95; Ru(s) -0.13 0.04 -1.15; Al(s) -0.55 2.25 -0.24; Al(s) -2.38 -0.51 -0.17; Al(s) 0.34 -2.12 -0.02; Al(s) 2.12 0.54 -0.16; Al(s) -3.77 -2.73 -0.12; Cl(l) 2.09 0.78 2.13; Cl(l) -1.60 -4.92 2.05; Cl(l) -6.60 -1.88 2.03"}}, "run_times": ["a search for a fragment's layers with the learned potential PET-MAD (104 atoms): 2,814 s on 16 vCPUs (AMD EPYC).", "anneals by molecular dynamics, and relaxations with a learned potential, and not DFT (90 atoms): 114 s on one shared H100.", "relaxations with a learned potential, and not DFT (90 atoms): 2 s on one shared H100.", "rev-vdW-DF2 relaxation of a slab in our DFT code, 5 runs (90 atoms): 58 to 73 s each on 16 vCPUs (AMD EPYC).", "rev-vdW-DF2 single point on a slab in our DFT code, with a search for lower electronic states, 4 runs (90 to 103 atoms): 28 to 356 s each on 16 vCPUs (AMD EPYC, Intel Xeon).", "a search for a fragment's poses with the learned potential PET-MAD (97 atoms): 335 s on 16 vCPUs (AMD EPYC).", "a search for a step's saddles with the learned potential PET-MAD, 2 runs (97 to 103 atoms): 1,321 to 2,768 s each on 16 vCPUs (AMD EPYC).", "a search for a fragment's poses among spectators with the learned potential PET-MAD (103 atoms): 1,154 s on 16 vCPUs (Intel Xeon).", "rev-vdW-DF2 search for a saddle and its ends in our DFT code, with the learned potential PET-MAD choosing the steps (103 atoms): 2,920 s on 16 vCPUs (Intel Xeon).", "r²SCAN+rVV10 single point on a slab in our DFT code, with a search for lower electronic states, 2 runs (90 to 103 atoms): 253 to 546 s each on 16 vCPUs (Intel Xeon).", "optB88-vdW single point on a slab in our DFT code, with a search for lower electronic states, 2 runs (90 to 103 atoms): 62 to 83 s each on 16 vCPUs (AMD EPYC, Intel Xeon).", "RPBE single point on a slab in our DFT code, with a search for lower electronic states, 2 runs (90 to 103 atoms): 25 to 39 s each on 16 vCPUs (AMD EPYC).", "rev-vdW-DF2 force constants of an adsorbate by finite differences in our DFT code, 3 runs (103 atoms): 411 to 569 s each on 16 vCPUs (AMD EPYC, Intel Xeon)."]}